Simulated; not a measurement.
{"material": "amorphous SiO₂/largely crystalline HfO₂ with an oxide layer of 75% Sc and 25% Bi", "family": "dipole layers between amorphous silica and largely crystalline hafnia", "design": {"dopant": "Bi", "codopant": "Sc", "share": 75}, "added_cations_1e14_per_cm2": {"Bi": 1.81, "Sc": 5.44}, "method": "Learned potentials made this structure. NEP89 quenched the two films, and PET-MAD relaxed them, and then, with every mass set to 25 u, melted the middle of the stack at 5000 K, held it at 3200 K for 4.5 ps, cooled it to 1400 K in 9 ps and then to 100 K, and relaxed it. r²SCAN at 500 eV (PAW, Γ point, dipole correction) then relaxed it for up to 12 steps, towards 0.12 eV/Å. Atoms tagged 0 stayed where the potentials put them, and those tagged 2 moved as one body. The undoped stacks' and crystalline oxides' values were calculated beforehand in the DFT code, with the same PAW files. A threshold shift is the vacuum step of a blank, which is the same stack with a layer of HfO₂, less this stack's.", "check_against_measurements": "This method missed its check: for six elements, differences between mean shifts were 0.32 V off, where 0.25 was allowed and predicting no change gives 0.44. That supports a large change's direction, and not its size. The other quantities are unchecked. No measured shift was compared for Bi. Measured with Sc alone, in other stacks: −0.05 V for a whole film of its oxide, with fixed charge taken out (Adachi et al., ECS Transactions 11(4), 157, 2007).", "limits": "There is no silicon channel, gate metal or fixed charge, and the layer was put at the interface by hand. The potentials have no explicit long-range electrostatics. PET-MAD's energies favour large dipoles more than r²SCAN's do, so it probably exaggerates differences between layers. The slab's free faces can set its gap. The melt's height is fixed by an assumed volume for each oxide, which the added thickness mostly repeats.", "note": "This is one small glass. Its step scatters from glass to glass by 0.6 to 1.2 V, depending on the layer, so only the mean of many is a prediction. A state's shares are as the DFT code divides it among the atoms, and another division would give other shares.", "zero_of_the_shifts": "The blank only adds HfO₂ to HfO₂, which should shift nothing, yet its vacuum step lies 0.26 ± 0.05 V from that of the stack with no layer, for an unknown cause. So the zero of these shifts is unsure by about that much, and those from the blank were mostly more negative than the measured ones.", "threshold_shift_of_all_cells_V": {"mean": -0.292, "standard_error": 0.066, "cells": 126, "mean_from_the_stack_with_no_layer": -0.022}, "r2SCAN": {"vacuum_step_hafnia_less_silica_eV": -0.593, "slab_gap_eV": 3.965, "highest_filled_state_shares": {"O": 0.94, "Si": 0.02, "Hf": 0.01, "Sc": 0.03, "Bi": 0.0}, "lowest_empty_state_shares": {"O": 0.38, "Si": 0.02, "Hf": 0.07, "Sc": 0.22, "Bi": 0.31}, "threshold_shift_V": -0.777, "largest_force_left_eV_per_angstrom": 0.085, "dopants": {"Bi": {"effective_coordination_number": 3.33, "oxygen_bond_angstrom": 2.125, "share_of_its_oxygens_on_Si": 0.71, "share_of_its_oxygens_on_Hf": 0.29}, "Sc": {"effective_coordination_number": 4.67, "oxygen_bond_angstrom": 2.062, "share_of_its_oxygens_on_Si": 0.3, "share_of_its_oxygens_on_Hf": 0.65}}, "Si_O_Si_bridges": 42, "oxygens_on_one_Si": 12, "O_O_bonds": 0}, "structure_from_the_learned_potentials": {"cell_angstrom": [10.5, 10.5, 29.0], "elements": "O O Si O O O O Si Si O O Si O O O Si O O Si Si Si O O Si O O O Si O O Si Si O O O O O Si Si O O O Si Si O O Si O O Si O O O O O O O O O Si O Si Si O O O O Si Si O O Si Hf O O O Hf Hf O O O Hf O Hf O Hf Hf O O Hf Hf O O O O Hf O O O O Hf Hf O Hf Hf O O O O O O O O O Hf Hf Hf Hf O O O O O Hf O O Hf O O O O Hf O O O Hf Hf O O O Hf O O O Sc Sc O Sc Bi Sc O Sc O O O O O Bi O O O Sc O O", "tags": "10001011101011000110110111110011001110110101000100010101111001010000100011221212111121222222212221121212211211221112122212211111111212221122122111111111111111111111", "positions_angstrom": [[9.908, 2.999, 10.29], [0.514, 7.755, 8.093], [7.578, 5.099, 6.131], [5.448, 2.96, 7.485], [9.937, 0.483, 11.308], [6.96, 9.418, 5.914], [9.932, 8.296, 11.437], [8.536, 2.445, 14.461], [2.662, 0.525, 9.562], [1.35, 4.02, 5.547], [9.689, 1.335, 14.748], [0.034, 3.964, 6.531], [1.325, 1.393, 9.727], [5.485, 1.674, 12.966], [3.249, 5.728, 5.777], [6.077, 6.374, 8.385], [7.47, 6.648, 5.557], [9.724, 6.163, 9.632], [10.233, 1.458, 10.04], [3.808, 7.034, 6.541], [6.569, 2.401, 12.044], [7.956, 2.475, 12.89], [5.039, 7.69, 5.712], [8.405, 8.407, 14.209], [3.432, 8.043, 10.885], [7.881, 9.696, 10.441], [6.735, 1.589, 10.634], [5.078, 4.89, 10.789], [6.71, 7.757, 7.818], [0.316, 5.029, 7.723], [6.664, 0.109, 9.873], [0.797, 1.42, 14.816], [4.504, 6.445, 7.915], [2.979, 3.756, 7.618], [9.161, 3.864, 14.778], [3.14, 0.106, 11.08], [8.682, 5.606, 16.949], [4.164, 3.02, 8.442], [10.363, 7.077, 12.421], [1.38, 10.443, 14.744], [4.05, 3.232, 5.294], [1.879, 6.172, 9.738], [5.555, 2.891, 5.879], [9.041, 9.661, 11.574], [9.461, 0.794, 8.725], [3.743, 1.508, 8.851], [9.966, 0.881, 7.196], [5.356, 9.75, 10.274], [0.534, 10.145, 6.883], [2.902, 4.169, 6.027], [2.411, 9.718, 8.622], [6.013, 5.98, 9.977], [6.595, 4.036, 5.367], [9.686, 5.641, 12.314], [0.008, 2.388, 6.919], [7.123, 7.508, 13.852], [4.784, 9.208, 12.878], [5.968, 7.149, 16.526], [6.158, 4.029, 18.032], [0.559, 6.25, 8.734], [9.084, 4.483, 5.965], [4.229, 9.38, 11.394], [1.488, 8.949, 7.537], [4.428, 3.838, 9.779], [8.576, 0.774, 6.385], [6.12, 1.372, 5.704], [6.996, 5.216, 7.666], [7.029, 0.372, 6.64], [2.622, 6.678, 11.106], [2.605, 8.134, 6.651], [6.599, 0.377, 8.264], [6.583, 7.89, 6.194], [4.59, 3.991, 19.484], [2.908, 0.346, 17.871], [6.466, 5.573, 23.698], [1.547, 0.325, 21.892], [3.475, 2.822, 16.106], [2.658, 9.072, 22.174], [1.351, 8.641, 16.574], [9.324, 3.824, 21.693], [1.26, 5.58, 16.264], [9.248, 7.491, 19.648], [5.373, 9.634, 15.715], [9.344, 3.622, 19.564], [4.024, 2.075, 23.662], [4.159, 0.375, 19.504], [0.072, 0.322, 23.279], [4.077, 0.326, 21.698], [9.272, 2.075, 23.653], [2.661, 2.075, 22.182], [7.908, 5.572, 22.17], [9.271, 5.578, 23.649], [6.468, 9.068, 23.698], [5.366, 1.989, 19.312], [1.215, 2.073, 23.706], [5.323, 0.32, 23.283], [4.074, 3.822, 21.698], [5.164, 1.888, 16.634], [0.268, 0.326, 18.1], [6.793, 3.821, 21.891], [4.316, 7.531, 19.559], [5.321, 7.32, 23.276], [5.286, 9.198, 18.834], [5.322, 3.821, 23.284], [7.91, 2.072, 22.176], [8.42, 5.504, 19.92], [3.081, 7.293, 18.079], [1.544, 3.823, 21.892], [8.001, 2.107, 19.98], [8.076, 9.171, 20.176], [9.322, 7.322, 21.687], [6.794, 0.322, 21.888], [5.506, 5.912, 19.428], [7.787, 7.676, 18.283], [1.393, 1.912, 18.467], [0.069, 3.823, 23.281], [1.888, 5.639, 18.229], [2.658, 5.575, 22.176], [1.214, 5.576, 23.7], [9.326, 0.327, 21.691], [2.937, 9.129, 20.068], [4.072, 7.32, 21.692], [6.467, 2.069, 23.702], [6.935, 2.145, 17.745], [2.808, 1.969, 19.984], [0.477, 6.866, 18.82], [9.26, 0.28, 19.533], [7.315, 1.974, 15.458], [3.749, 3.901, 14.548], [8.231, 8.993, 15.702], [8.471, 9.637, 13.097], [0.069, 7.322, 23.273], [0.035, 1.986, 19.945], [1.541, 7.323, 21.881], [4.024, 9.071, 23.648], [7.908, 9.072, 22.168], [6.95, 5.904, 17.723], [0.589, 3.969, 18.438], [6.792, 7.322, 21.881], [1.216, 9.07, 23.698], [6.835, 9.032, 17.159], [9.273, 9.074, 23.644], [4.022, 5.576, 23.654], [3.615, 1.217, 14.747], [2.898, 9.791, 15.762], [1.45, 8.998, 18.509], [3.218, 7.963, 14.868], [5.646, 0.935, 14.854], [3.23, 2.559, 12.958], [1.381, 7.302, 15.23], [1.511, 6.874, 12.331], [9.993, 4.337, 16.445], [1.278, 2.402, 13.621], [10.483, 9.116, 19.829], [6.027, 3.963, 11.75], [9.973, 7.63, 13.976], [1.396, 2.256, 16.242], [8.754, 4.708, 10.713], [7.666, 0.238, 17.993], [3.809, 5.59, 11.547], [8.774, 3.019, 17.687], [5.253, 7.972, 14.496], [2.992, 5.446, 20.018], [3.288, 3.856, 17.897]]}, "structure_after_r2SCAN": {"cell_angstrom": [10.5, 10.5, 29.0], "elements": "O O Si O O O O Si Si O O Si O O O Si O O Si Si Si O O Si O O O Si O O Si Si O O O O O Si Si O O O Si Si O O Si O O Si O O O O O O O O O Si O Si Si O O O O Si Si O O Si Hf O O O Hf Hf O O O Hf O Hf O Hf Hf O O Hf Hf O O O O Hf O O O O Hf Hf O Hf Hf O O O O O O O O O Hf Hf Hf Hf O O O O O Hf O O Hf O O O O Hf O O O Hf Hf O O O Hf O O O Sc Sc O Sc Bi Sc O Sc O O O O O Bi O O O Sc O O", "tags": "10001011101011000110110111110011001110110101000100010101111001010000100011221212111121222222212221121212211211221112122212211111111212221122122111111111111111111111", "positions_angstrom": [[9.911, 2.965, 10.316], [0.514, 7.755, 8.093], [7.578, 5.099, 6.131], [5.448, 2.96, 7.485], [9.927, 0.409, 11.281], [6.96, 9.418, 5.914], [9.751, 8.242, 11.293], [8.216, 2.264, 14.211], [2.635, 0.543, 9.535], [1.35, 4.02, 5.547], [9.411, 1.243, 14.567], [0.034, 3.964, 6.531], [1.302, 1.408, 9.687], [5.146, 1.802, 12.704], [3.249, 5.728, 5.777], [6.077, 6.374, 8.385], [7.47, 6.648, 5.557], [9.752, 6.131, 9.652], [10.217, 1.424, 10.051], [3.808, 7.034, 6.541], [6.343, 2.42, 11.871], [7.752, 2.217, 12.617], [5.039, 7.69, 5.712], [8.147, 8.27, 14.022], [3.317, 8.097, 11.071], [7.774, 9.783, 10.422], [6.472, 1.654, 10.442], [5.022, 4.952, 10.77], [6.71, 7.757, 7.818], [0.316, 5.029, 7.723], [6.532, 0.122, 9.846], [0.513, 1.3, 14.442], [4.504, 6.445, 7.915], [2.979, 3.756, 7.618], [8.694, 3.753, 14.448], [3.067, 0.16, 11.067], [8.323, 5.657, 16.523], [4.164, 3.02, 8.442], [10.112, 6.972, 12.23], [1.076, 10.322, 14.27], [4.05, 3.232, 5.294], [1.905, 6.216, 9.696], [5.555, 2.891, 5.879], [8.943, 9.646, 11.526], [9.461, 0.794, 8.725], [3.743, 1.508, 8.851], [9.966, 0.881, 7.196], [5.244, 9.711, 10.221], [0.534, 10.145, 6.883], [2.902, 4.169, 6.027], [2.411, 9.718, 8.622], [5.985, 6.032, 9.975], [6.595, 4.036, 5.367], [9.442, 5.524, 12.173], [0.008, 2.388, 6.919], [6.874, 7.429, 13.525], [4.766, 9.482, 12.886], [5.568, 6.96, 16.151], [5.652, 3.88, 17.537], [0.559, 6.25, 8.734], [9.084, 4.483, 5.965], [4.156, 9.461, 11.413], [1.488, 8.949, 7.537], [4.396, 3.887, 9.755], [8.576, 0.774, 6.385], [6.12, 1.372, 5.704], [6.996, 5.216, 7.666], [7.029, 0.372, 6.64], [2.532, 6.7, 11.126], [2.605, 8.134, 6.651], [6.599, 0.377, 8.264], [6.583, 7.89, 6.194], [4.168, 3.834, 19.074], [2.539, 0.19, 17.449], [6.052, 5.443, 23.253], [1.133, 0.195, 21.447], [3.183, 2.69, 15.727], [2.244, 8.942, 21.729], [1.073, 8.515, 16.111], [8.909, 3.694, 21.249], [0.918, 5.444, 15.835], [8.853, 7.344, 19.212], [5.013, 9.477, 15.525], [8.953, 3.49, 19.138], [3.609, 1.945, 23.218], [3.761, 0.232, 19.087], [-0.343, 0.192, 22.835], [3.663, 0.196, 21.253], [8.858, 1.945, 23.209], [2.246, 1.945, 21.738], [7.494, 5.443, 21.726], [8.856, 5.448, 23.205], [6.053, 8.938, 23.254], [4.969, 1.846, 18.906], [0.8, 1.943, 23.262], [4.908, 0.19, 22.838], [3.66, 3.692, 21.254], [4.806, 1.667, 16.23], [-0.098, 0.209, 17.666], [6.379, 3.691, 21.447], [3.911, 7.355, 19.135], [4.907, 7.19, 22.832], [4.893, 9.057, 18.482], [4.907, 3.691, 22.839], [7.495, 1.942, 21.731], [8.018, 5.351, 19.48], [2.72, 7.125, 17.623], [1.13, 3.693, 21.448], [7.613, 1.985, 19.537], [7.7, 9.06, 19.731], [8.907, 7.192, 21.242], [6.38, 0.192, 21.444], [5.098, 5.729, 19.04], [7.23, 7.465, 18.034], [1.023, 1.798, 18.033], [-0.345, 3.693, 22.837], [1.498, 5.498, 17.797], [2.244, 5.445, 21.732], [0.799, 5.446, 23.256], [8.911, 0.197, 21.247], [2.529, 8.975, 19.623], [3.658, 7.19, 21.248], [6.052, 1.939, 23.258], [6.53, 2.019, 17.332], [2.417, 1.835, 19.558], [0.081, 6.728, 18.362], [8.898, 0.154, 19.103], [6.954, 1.734, 15.103], [3.396, 3.846, 14.214], [7.905, 8.769, 15.526], [8.329, 9.576, 13.015], [-0.345, 7.192, 22.829], [-0.346, 1.868, 19.502], [1.126, 7.193, 21.437], [3.61, 8.941, 23.204], [7.494, 8.942, 21.724], [6.569, 5.706, 17.32], [0.17, 3.845, 17.98], [6.378, 7.192, 21.436], [0.801, 8.94, 23.254], [6.45, 8.922, 16.935], [8.859, 8.944, 23.199], [3.608, 5.446, 23.209], [3.276, 1.124, 14.322], [2.579, 9.686, 15.344], [1.069, 8.868, 18.057], [2.988, 7.862, 14.42], [5.282, 0.674, 14.406], [2.874, 2.544, 12.603], [1.171, 7.136, 14.804], [1.284, 6.767, 12.232], [9.576, 4.33, 16.05], [0.912, 2.322, 13.249], [10.09, 8.971, 19.367], [6.019, 4.048, 11.685], [9.697, 7.487, 13.779], [1.145, 2.086, 15.844], [8.645, 4.6, 10.525], [7.306, 0.134, 17.608], [3.748, 5.635, 11.53], [8.29, 3.044, 17.259], [5.021, 7.8, 14.336], [2.578, 5.331, 19.588], [2.844, 3.676, 17.514]]}, "run_times": ["melt and quench of 2 cells with the learned potential PET-MAD, 64 runs (164 atoms): 3,296 to 5,388 s each on 4 vCPUs (AMD EPYC).", "r²SCAN relaxation, 126 runs (164 atoms): 92 to 1,962 s each on 16 vCPUs (AMD EPYC, Intel Xeon).", "HSE06 single point, 4 runs (164 atoms): 405 to 858 s each on 16 vCPUs (AMD EPYC, Intel Xeon)."]}